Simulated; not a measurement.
{"fragment": "Al(CH3CH(CH2)CH3)3", "formula": "AlC12H27", "abbreviations": {"CH3CH(CH2)CH3": "isobutyl, C4H9"}, "face": "IrAl(110)", "about": "Part of a network of reactions for the thermal atomic layer deposition of IrAl on itself. The slab was cut from the crystal at rev-vdW-DF2's lattice (a = 3.006 Å), and is 6.5 Å thick, with its lowest 50% of atoms held and Al and Ir outermost. In rev-vdW-DF2 it had the lowest surface energy, by only 1 to 3%, of 8 endings of 5 low-index faces that aren't polar, each in its smallest cell, at chemical potentials midway between those of the film's equilibria with its two neighbouring solids. In rev-vdW-DF2's tests of this slab with Cl, CO and an adatom, a finer k-mesh than the energies' moved an energy of adsorption by up to 0.04 eV (2.2%), a wider cell (where the site was the same) by 0.02 eV (1.0%), and more held layers by 0.08 eV (4.1%), where the percentages are of those energies' mean size.", "method": "Plane-wave PAW DFT. rev-vdW-DF2 made the structures and vibrations, from starts that learned potentials proposed, and r²SCAN+rVV10, optB88-vdW and RPBE are single points on those structures. optB88-vdW is close kin to rev-vdW-DF2, so their agreement shows little, and RPBE has no dispersion, so it binds large fragments too weakly. A star marks what is adsorbed. Each fragment is alone in its cell on a clean face, where a film that grows is crowded and rough. Energies are electronic, with no zero-point energy unless they say so. The slab is Al56Ir56, with its lowest 56 atoms held, in a cell of 1.79 nm² by 25 Å, with a dipole correction. Its k-mesh is 2×2 shifted for structures and 2×2 shifted for energies, which are extrapolated from a Gaussian smearing of 0.2 eV. Each energy had a search for lower electronic states. rev-vdW-DF2's also tested for a magnet, and the other methods have spin only where it found one. Free molecules and solids were relaxed in rev-vdW-DF2 too, in cells and meshes of their own, and each method has one cutoff for them and the slab. Atoms count as bonded within 1.22 times the sum of their covalent radii plus 0.1 Å, and hollows of different stacking aren't told apart. Wavenumbers are with the slab held still, so by the reduced mass the stretch of a bond to one of its atoms is too low, by up to about half where that atom is much the lighter.", "search": "The learned potential PET-MAD relaxed 112 starts, which were made by bringing the free molecule down onto the face, and as that could put its centre on the slab, 72 more that were docked. It then tried 96 changes to the lowest. Another learned potential relaxed 144 more starts. DFT relaxed 4 of the proposed structures.", "known_errors": ["Against 9 binding energies of H, O and small molecules on Ru, Rh and Ir, derived from measurements, the mean absolute error was 0.33 eV (29% of the mean size) in rev-vdW-DF2, 0.49 (43%) in r²SCAN+rVV10, 0.33 (29%) in optB88-vdW and 0.29 (25%) in RPBE. In rev-vdW-DF2, all of them were too strong. RPBE's error is mostly that of NH₃ and two alkanes, which it binds too weakly or not at all. In rev-vdW-DF2, 7 differences between them of over 0.2 eV (0.61 on average) were 25% off, and 100% had the right sign. So rev-vdW-DF2 missed our pass mark (0.2 eV and 25%, with differences under 50% off and 85% right in sign). Trends between faces are barely tested. No measured case had a halogen, a precursor or a large ligand, or was on Mo or a compound.", "In all 26 whole reactions that were checked against tabulated enthalpies (of metal halides, carbonyls and RuO₄), all four methods put the way from the gaseous precursor to the film too far uphill, by a mean 1.6 to 1.9 eV a molecule (47% to 57% of the mean size). Their spread doesn't show this error, and how it's shared among the steps is unknown.", "A random 75 early fragments were searched again, about three times as hard and from another seed. In rev-vdW-DF2 that found a state over 0.1 eV lower (3% of a mean formation energy) in 6 of them, by at most 0.8 eV. The larger ones among them had had about 50 to 65 starts on PET-MAD, where later ones have 112."], "first_starts_that_became_something_else_on_PET-MAD": {"Al(CH3CH(CH2)CH3)2* + CH3CH(CH2)CH3*": 2}, "adsorption_energy_eV": {"reaction": "Al(CH3CH(CH2)CH3)3(g) → Al(CH3CH(CH2)CH3)3*", "rev-vdW-DF2": -1.79, "r²SCAN+rVV10": -2.09, "optB88-vdW": -1.9, "RPBE": 0.44, "range": "2.53 eV, 163% of their mean size (0.30 eV without RPBE)", "signs": "differ, but only by RPBE's"}, "formation_energy_eV": {"reaction": "Al(solid) + 12 CH4(g) → Al(CH3CH(CH2)CH3)3* + 10.5 H2(g)", "rev-vdW-DF2": 6.01, "r²SCAN+rVV10": 6.67, "optB88-vdW": 5.68, "RPBE": 10.09, "range": "4.41 eV, 62% of their mean size (0.99 eV without RPBE)", "signs": "agree"}, "desorption": {"about": "Whole, by detailed balance with an ideal gas, assuming that every collision sticks with no barrier, on 15 sites a nm². It may react sooner. The adsorbate's atoms vibrate harmonically on a rigid slab, with imaginary modes and those under 50 cm⁻¹ raised to that, which understates the entropy of what is loosely bound.", "°C": [200, 300, 400], "rev-vdW-DF2_zero_point_change_on_adsorbing_eV": -0.16, "free_energy_of_adsorption_at_10_Pa_eV": {"rev-vdW-DF2": [-0.38, -0.07, 0.25], "r²SCAN+rVV10": [-0.69, -0.37, -0.06], "optB88-vdW": [-0.49, -0.17, 0.14]}, "log10_rate_constant_per_s": {"rev-vdW-DF2": [-0.3, 3.1, 5.6], "r²SCAN+rVV10": [-3.6, 0.5, 3.3], "optB88-vdW": [-1.5, 2.2, 4.7], "range": [3.3, 2.6, 2.3]}, "unbound_at_this_structure_or_too_weakly_bound_for_a_rate_in": ["RPBE"]}, "in_rev-vdW-DF2": {"bonded": "Al to 1 Ir; H to 1 Ir (×2)", "bonds_to_the_slab_Å": {"Al1–Ir(s)": [2.67], "H6–Ir(s)": [1.94], "H32–Ir(s)": [1.95]}, "own_bonds_Å": {"Al1–C2": 2.03, "C2–C5": 1.51, "C5–H6": 1.19, "C5–C7": 1.53, "C5–C11": 1.52, "Al1–C15": 2.05, "C15–C18": 1.53, "C18–C20": 1.53, "C18–C24": 1.54, "Al1–C28": 2.04, "C28–C31": 1.51, "C31–H32": 1.2, "C31–C33": 1.52, "C31–C37": 1.52}, "bader_charge_e": 0.16, "bader_charges_e": {"Al1": 2.17, "C2": -0.59, "C5": 0.05, "C7": 0.01, "C11": 0.02, "C15": -0.6, "C18": 0.08, "C20": 0.03, "C24": 0.02, "C28": -0.58, "C31": 0.05, "C33": 0.01, "C37": 0.02}, "work_function_eV": {"clean": 5.18, "with_it": 4.81}, "d_band_centre_of_the_bonded_atoms_when_clean_eV": -1.7, "largest_move_of_a_slab_atom_Å": 0.09, "wavenumbers_cm-1": "34 38 52 56 60 80 89 108 119 129 133 138 141 150 159 191 217 225 248 256 260 263 280 289 301 338 344 369 382 395 402 434 440 525 550 574 601 612 615 794 806 808 860 862 899 917 924 932 935 940 940 950 967 973 1009 1012 1025 1052 1057 1099 1102 1115 1118 1122 1144 1189 1199 1206 1233 1238 1278 1300 1323 1336 1337 1343 1354 1355 1365 1378 1383 1418 1423 1424 1425 1430 1435 1439 1440 1442 1447 1449 1455 1931 1996 2743 2808 2869 2876 2894 2900 2902 2914 2915 2920 2925 2926 2932 2966 2970 2976 2979 2979 2981 2981 2988 2993 3006 3012 3025", "poses_and_their_eV_above_it_on_the_structures_mesh": [["Al to 1 Ir; H to 1 Ir (×2)", 0.0], ["Al to 2 Al and 1 Ir", 0.03], ["Al to 1 Al and 1 Ir", 0.03], ["Al to 1 Al and 2 Ir; C to 1 Ir", 0.14]], "structure_Å": "Al1 0.00 0.00 2.51; C2 -0.85 -1.65 3.34; H3 -0.10 -2.46 3.24; H4 -0.87 -1.39 4.42; C5 -2.21 -2.16 2.93; H6 -2.24 -2.14 1.75; C7 -2.46 -3.63 3.28; H8 -2.50 -3.75 4.38; H9 -3.42 -3.98 2.86; H10 -1.65 -4.28 2.90; C11 -3.37 -1.28 3.38; H12 -3.42 -1.27 4.48; H13 -3.25 -0.24 3.04; H14 -4.33 -1.66 3.00; C15 -0.97 1.78 2.85; H16 -1.98 1.75 2.39; H17 -0.41 2.51 2.22; C18 -1.07 2.39 4.26; H19 -0.07 2.32 4.74; C20 -2.07 1.65 5.14; H21 -3.08 1.69 4.70; H22 -1.80 0.59 5.26; H23 -2.12 2.10 6.14; C24 -1.43 3.88 4.18; H25 -1.48 4.34 5.18; H26 -2.41 4.01 3.69; H27 -0.69 4.44 3.58; C28 1.84 0.12 3.36; H29 1.59 0.28 4.43; H30 2.30 -0.89 3.29; C31 2.85 1.17 2.94; H32 2.78 1.26 1.75; C33 4.30 0.78 3.21; H34 4.54 -0.21 2.78; H35 5.00 1.53 2.80; H36 4.47 0.71 4.30; C37 2.56 2.57 3.45; H38 2.62 2.59 4.56; H39 1.56 2.92 3.17; H40 3.30 3.29 3.07; Ir(s) 0.16 -0.31 -0.14; Ir(s) -2.29 -2.07 -0.19; Ir(s) 2.63 1.42 -0.18"}, "run_times": ["a search for a fragment's poses with the learned potential PET-MAD (152 atoms): 2,422 s on 16 vCPUs (Intel Xeon).", "relaxations with a learned potential, and not DFT (152 atoms): 42 s on one shared H100.", "rev-vdW-DF2 relaxation of a slab, 5 runs (112 to 152 atoms): 81 to 602 s each on 16 vCPUs (AMD EPYC, Intel Xeon).", "rev-vdW-DF2 single point on a slab, with a search for lower electronic states, 4 runs (112 to 152 atoms): 57 to 1,072 s each on 16 vCPUs (AMD EPYC, Intel Xeon).", "r²SCAN+rVV10 single point on a slab, with a search for lower electronic states, 2 runs (112 to 152 atoms): 245 to 531 s each on 16 vCPUs (AMD EPYC, Intel Xeon).", "optB88-vdW single point on a slab, with a search for lower electronic states, 2 runs (112 to 152 atoms): 58 to 75 s each on 16 vCPUs (AMD EPYC).", "RPBE single point on a slab, with a search for lower electronic states, 2 runs (112 to 152 atoms): 50 to 65 s each on 16 vCPUs (AMD EPYC, Intel Xeon).", "rev-vdW-DF2 force constants of an adsorbate by finite differences in the DFT code, 7 runs (152 atoms): 887 to 4,359 s each on 16 vCPUs (AMD EPYC, Intel Xeon)."]}